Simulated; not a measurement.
{"formula": "AgC2N3", "space_group": "P3_121", "property": "Seebeck coefficient against doping and temperature", "of": {"carriers": "electrons"}, "method": {"name": "Boltzmann equation at a constant relaxation time, on r²SCAN's bands with spin–orbit coupling and without rVV10", "program": "The DFT code and BoltzTraP2 26.3.1", "known_error": "In our only tests with gaps over 1 eV in r²SCAN, on three oxides and TiCoSb, whose gaps reach 2.2 eV, it fell short of all 14 measured coefficients, typically by a third. Our checks add no k-points between the lines that a note describes, so a value can occasionally be off by several times what they show, above all where many bands cross near an edge, as in a supercell."}, "notes": ["Each mass is that of one parabolic band with as many electrons and the same conductivity or Seebeck coefficient.", "The values without an axis are for grains of all orientations side by side.", "While one sign of carrier conducts, the coefficient depends on how the relaxation time changes with energy, and not on its length. The second set of values has scattering in proportion to the density of states, which in doped crystals missed measurements by more, nearly always falling short, and sometimes had the wrong sign.", "The highest power factor is sought among the dopings of 10¹⁷ to 10²¹ per cm³ that give the coefficient the carriers' own sign, and leave the Fermi level within 0.5 eV of the gap.", "Doping only moves the Fermi level in the static crystal's bands, which is crude at 10²¹ per cm³. Phonon drag and polarons are left out, and whether the crystal can be so doped or so heated isn't calculated.", "The remaining notes are on the crystal's structure and ground state.", "The gap in r²SCAN+rVV10 is typically 20 to 30% too narrow, by our tests."], "values": {"net_doping_per_cm3": [1e+18, 1e+19, 1e+20, 1e+21], "seebeck_coefficient_microvolt_per_K": {"300 K": [-517, -320, -137, -25], "600 K": [-596, -398, -206, -55], "900 K": [-644, -446, -251, -89]}, "seebeck_coefficient_with_scattering_by_density_of_states_microvolt_per_K": {"300 K": [-469, -273, -97, -16], "600 K": [-554, -356, -167, -33], "900 K": [-603, -406, -212, -51]}, "seebeck_coefficient_by_axis_microvolt_per_K": {"a": {"300 K": [-529, -333, -154, -31], "600 K": [-618, -420, -227, -61], "900 K": [-662, -464, -268, -87]}, "c": {"300 K": [-504, -307, -118, -3], "600 K": [-567, -369, -172, -32], "900 K": [-611, -413, -218, -94]}}, "conductivity_over_relaxation_time_1e18_per_ohm_m_s": {"300 K": [0.045, 0.45, 4.2, 23], "600 K": [0.037, 0.37, 3.5, 23], "900 K": [0.031, 0.31, 3.0, 22]}, "conductivity_over_relaxation_time_by_axis_1e18_per_ohm_m_s": {"a": {"300 K": [0.034, 0.34, 3.3, 28], "600 K": [0.032, 0.32, 3.1, 27], "900 K": [0.03, 0.3, 2.9, 25]}, "c": {"300 K": [0.068, 0.67, 5.8, 14], "600 K": [0.047, 0.46, 4.1, 15], "900 K": [0.034, 0.34, 3.1, 16]}}, "fermi_level_above_the_conduction_band_bottom_eV": {"300 K": [-0.09, -0.03, 0.05, 0.26], "600 K": [-0.24, -0.12, 0.01, 0.25], "900 K": [-0.42, -0.23, -0.04, 0.24]}, "conductivity_mass_in_electron_masses": {"300 K": [0.62, 0.63, 0.68, 1.2], "600 K": [0.76, 0.77, 0.81, 1.2], "900 K": [0.9, 0.9, 0.94, 1.3]}, "seebeck_mass_in_electron_masses": {"300 K": [1.2, 1.2, 1.2, 0.84], "600 K": [1.1, 1.1, 1.1, 0.93], "900 K": [1.1, 1.1, 1.1, 1.0]}, "highest_power_factor_over_relaxation_time_1e10_W_per_m_K2_s": {"300 K": 8.0, "600 K": 15, "900 K": 22}, "doping_at_that_power_factor_per_cm3": {"300 K": 7e+19, "600 K": 2e+20, "900 K": 3e+20}, "seebeck_coefficient_at_that_power_factor_microvolt_per_K": {"300 K": -160, "600 K": -172, "900 K": -171}, "gap_of_these_bands_eV": 3.47}, "structure": {"cell": {"a": 3.415, "c": 23.8}, "sites": [["Ag", "3a", 0.3317, 0, "1/3"], ["C", "6c", 0.0747, 0.492, 0.214], ["N", "3b", 0.2866, 0, "5/6"], ["N", "6c", 0.1435, 0.6335, 0.2598]], "relaxed_in": "r²SCAN+rVV10", "starting_structure": "a calculated one from the Materials Project"}, "ground_state": {"method": "r²SCAN+rVV10", "program": "dft", "energy_above_hull_meV_per_atom": 411, "magnetic_order": "none"}, "notes_on_the_results": {"notes": ["The bands have a gap of 3.47 eV, against a gap of 3.52 eV without spin–orbit coupling.", "The sums count the calculated bands' states within 1.2 eV of the band edges, with BoltzTraP2's limit on the Fermi function's argument (fd._FD_XMAX) set to 60. For the second set, our script finds the mean squared velocity at each energy in bins of 0.005 meV, on up to eight randomly shifted k-meshes.", "BoltzTraP2 interpolated the bands from 618 k-points that symmetry leaves distinct, and misses further points near the edges by about 1 meV. The crystal's lattice planes lie up to 23.8 Å apart, so each k-point near a band edge was put on a line of 16 across the zone, at right angles to those planes. As a check, the sums were repeated with lines of half as many, and with a Fourier series that is smoother from one line to the next, each time with other random shifts. That changes the given tables of Seebeck coefficients and conductivities by 2% or less, with a coefficient's size taken as at least 86 μV/K and at most 500."]}, "run_times": {"this_property": ["r²SCAN single point, 2 runs (18 atoms): 9 s (49 k-points) and 20 s (225 k-points) on 4 vCPUs (AMD EPYC).", "r²SCAN single point with band energies, 2 runs (18 atoms, 49 k-points): 14 s (bands at 18 k-points) and 16 s (bands at 39 k-points) on 4 vCPUs (AMD EPYC).", "r²SCAN+SOC single point with band energies, 3 runs (18 atoms, 49 k-points): from 9 s (bands at 5 k-points) to 23 s (bands at 60 k-points) on 16 vCPUs (AMD EPYC), summing to 47 s.", "r²SCAN+SOC single point with band energies, 3 runs (18 atoms, 49 k-points): from 2.2 min (bands at 186 k-points) to 4.5 min (bands at 187 k-points) on 16 vCPUs (Intel Xeon), summing to 9.8 min.", "BoltzTraP2, band interpolation and Boltzmann transport, 3 runs (18 atoms, 22 bands): from 22 s (314 irreducible k-points) to 91 s (618 irreducible k-points) on 4 vCPUs (AMD EPYC), summing to 3.2 min.", "Together these used 3.1 vCPU-hours."]}}